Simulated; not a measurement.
{"material": "amorphous Si₄O₅N₂", "defect": "interstitial F", "method": "These results are calculated by density functional theory, in the hybrid HSE06 unless a key names another functional. The film is modelled by 6 periodic cells, with no surface, which were chosen from 32 for a low energy, a wide gap and few dangling bonds. First learned NEP potentials quenched them from the melt at about 4 K/ps and a chosen density, with springs against gas molecules, and the learned PET-MAD-S 1.6 annealed those. r²SCAN then aged each by keeping whichever of over 100 local disturbances lowered it, and r²SCAN+rVV10 relaxed it to zero stress. Plain r²SCAN then relaxed its atoms once more. Each site is a random hollow of a cell. The film only relaxes about the defect, and isn't melted or annealed with it, so an impurity that was there during growth may be bonded otherwise. The search can move the defect by a bond or more, and to another place at each charge. Our plane-wave PAW DFT code relaxed each charge at fixed volume and spin, first in r²SCAN (500 eV) from distorted starts and from the neighbouring charges' structures, and then in HSE06 (450 eV) from the best of those, at the k-point (¼, ¼, ¼), with Γ too for the band edges. Spin–orbit coupling and zero-point motion are left out. Charged cells have Kumagai and Oba's correction, and vertical levels that of Gake et al., both in our own code, with the film's dielectric constants from perturbation theory in r²SCAN, at Γ in one to three of its cells.", "known_error": "In our tests, mostly on vacancies, H and main-group guests in oxides and nitrides, a site's thermodynamic level in HSE06 moved by 0.05 eV in VASP at the same structures (root mean square), by 0.2 in a cell four times as large, and by 0.2 with 60% more starts, which moved a mean of six sites by 0.1. Most hardly moved, and a few by 1 eV or more. Those starts moved HSE06's vertical levels by 0.4 eV, and formation energies in both HSE06 and r²SCAN by 0.2, apart from two sites in Si₃N₄. Where we compared them, HSE06's gaps of such cells lay from about 1.5 eV under measured ones (SiO₂ and AlN) to about 1 over (Nb₂O₅), so whether a level near an edge is in a real film's gap isn't settled.", "check_against_measurements": "We found no measured level of an identified defect in an amorphous nitride. In HSE06, eleven vertical levels in amorphous oxides were 0.9 eV from measured absorption, photoemission and detrapping energies (root mean square), which misses our bar of 0.6, though an absorption also has the attraction that these leave out. The error in a change was 1.2 eV, against 2.1 for predicting none. HSE06's thermodynamic levels in two silicate glasses failed against redox potentials in melts: under 80% of pairs were in order, and changes were worse than predicting none. A melt compensates each charge and these cells don't, and the errors follow the defect's charge, by about 1 eV for each unit.", "warnings": ["Some of these results are doubtful; see the notes after them."], "definitions": "A level is the Fermi level at which two relaxed charges are equal in energy, whatever barrier lies between them. A vertical level keeps the atoms of its first charge, and has no attraction between electron and hole. Each method's edges are its own highest filled and lowest empty levels of the same cell with nothing added. They can be tail states, and they and the film's own traps can lie on the miscoordinated atoms that a fast quench leaves. U is the level at which a charge gains an electron less that at which it loses one. It is given only at sites where every carrier is on or beside the defect, so its mean needn't be the difference of the mean levels. A carrier counts as spread if under about half of it lies in a sphere of 15 atoms' volume. So small a cell can't hold a shallow, hydrogen-like state. A state with no unpaired electron is spin-restricted. Each method has its own state of each charge, which is the lowest that it found, except that one with a spread carrier has to be 0.7 eV lower to count, and one with a carrier trapped elsewhere 0.5 eV. Charges that weren't tried can be lower, as the film itself can trap further carriers. A bond is any contact within 0.45 Å of the covalent radii's sum that no third atom bridges at over 80°. Formation energies have the Fermi level at the method's own valence edge, and exchange atoms with F₂ molecules. They leave out what the glass itself gained, where undoing the defect shows a gain. An atom's spin or share is that in its Voronoi cell.", "charges_tried": ["0", "−1"], "site": "4 of 6", "place_angstrom": [8.74, 8.68, 7.26], "the_host_cells_atoms_by_number_of_bonds_in_r2scan": {"N": {"3": 20}, "O": {"2": 50}, "Si": {"4": 40}}, "structure_before_relaxing_made_from_the_r2scan_host": {"lattice_angstrom": [[11.634, 0.081, 0.13], [0.072, 10.887, 0.218], [0.131, 0.229, 11.407]], "positions_angstrom": {"N1": [5.5, 7.4, 11.11], "N2": [5.78, 10.94, 4.86], "N3": [0.69, 7.97, 0.64], "N4": [2.12, 9.98, 9.23], "N5": [9.8, 7.62, 12.07], "N6": [10.91, 5.09, 2.33], "N7": [3.94, 0.5, 9.6], "N8": [4.57, 8.75, 9.26], "N9": [9.28, 4.69, 0.34], "N10": [4.95, 4.87, 10.03], "N11": [6.13, 4.45, 7.3], "N12": [11.59, 7.49, 3.46], "N13": [0.51, 0.34, 4.69], "N14": [11.84, 6.14, 11.01], "N15": [1.89, 5.86, 1.93], "N16": [-0.2, 3.01, 0.3], "N17": [7.74, 4.02, 9.64], "N18": [2.92, 6.78, 10.64], "N19": [6.68, 0.52, 10.71], "N20": [10.61, 3.16, 5.19], "O21": [3.92, 6.02, 3.93], "O22": [7.98, 4.08, 4.97], "O23": [8.92, 4.46, 7.3], "O24": [6.73, 4.95, 0.52], "O25": [9.63, 2.28, 8.35], "O26": [8.79, 9.92, 0.2], "O27": [10.57, 6.12, 5.68], "O28": [1.85, 9.17, 4.85], "O29": [2.54, 2.8, 7.56], "O30": [9.46, 2.97, 2.76], "O31": [3.2, 11.35, 3.69], "O32": [6.92, 0.56, 2.13], "O33": [2.06, 4.56, 9.42], "O34": [8.93, 7.74, 4.4], "O35": [6.54, 7.03, 8.44], "O36": [5.43, 2.13, 3.46], "O37": [8.08, 1.61, 4.38], "O38": [3.67, 5.8, 7.96], "O39": [4.35, 5.2, 1.32], "O40": [0.36, 2.37, 2.86], "O41": [11.3, 8.68, 9.73], "O42": [5.16, 6.63, 6.15], "O43": [5.59, 2.44, 9.02], "O44": [0.9, 9.08, 7.18], "O45": [1.57, 0.88, 11.17], "O46": [10.46, 4.46, 9.43], "O47": [3.73, 4.32, 5.83], "O48": [0.88, 5.04, 4.41], "O49": [5.04, 1.81, 0.3], "O50": [1.63, 2.74, 5.1], "O51": [3.3, 9.46, 11.58], "O52": [7.85, 8.63, 2.26], "O53": [4.09, 7.69, 2.33], "O54": [0.49, 4.34, 7.08], "O55": [3.92, 1.74, 5.64], "O56": [10.64, 1.11, 10.55], "O57": [4.25, 10.2, 7.05], "O58": [8.82, 10.91, 9.17], "O59": [4.41, 8.71, 4.84], "O60": [7.68, 6.39, 6.2], "O61": [1.29, 9.88, 2.48], "O62": [11.31, 11.01, 8.44], "O63": [7.36, 8.97, 9.81], "O64": [6.49, 8.84, 6.5], "O65": [10.79, 8.93, 5.56], "O66": [0.68, 2.49, 9.22], "O67": [7.64, 2.49, 0.63], "O68": [10.43, 9.51, 2.14], "O69": [8.31, 6.04, 2.57], "O70": [6.32, 7.25, 3.83], "Si71": [7.95, 4.17, 11.35], "Si72": [6.58, 1.28, 0.72], "Si73": [6.5, 7.27, 6.83], "Si74": [11.42, 4.7, 5.72], "Si75": [4.72, 7.48, 3.86], "Si76": [5.26, 1.36, 10.18], "Si77": [3.51, 6.12, 2.35], "Si78": [9.15, 8.89, 1.35], "Si79": [1.83, 10.48, 3.87], "Si80": [2.94, 2.93, 6.01], "Si81": [4.4, 1.12, 4.25], "Si82": [6.09, 8.05, 9.62], "Si83": [3.78, 10.1, 8.61], "Si84": [0.57, 9.61, 8.66], "Si85": [5.26, 9.67, 5.84], "Si86": [7.92, 10.36, 10.37], "Si87": [3.96, 8.17, 10.79], "Si88": [9.54, 5.86, 1.53], "Si89": [7.63, 4.78, 6.4], "Si90": [11.87, 8.76, 2.27], "Si91": [5.44, 5.73, 11.47], "Si92": [0.53, 9.64, 5.71], "Si93": [7.81, 7.39, 3.3], "Si94": [6.11, 3.98, 9.0], "Si95": [10.92, 4.71, 10.96], "Si96": [0.54, 5.82, 3.02], "Si97": [-0.7, 3.27, 1.98], "Si98": [10.08, 0.9, 9.03], "Si99": [10.47, 7.53, 4.8], "Si100": [3.39, 5.48, 9.53], "Si101": [2.67, 10.72, 10.69], "Si102": [0.36, 1.9, 10.71], "Si103": [11.21, 7.77, 11.09], "Si104": [0.3, 2.05, 4.48], "Si105": [6.72, 1.08, 3.67], "Si106": [1.36, 3.61, 8.29], "Si107": [9.04, 2.97, 4.35], "Si108": [9.17, 3.78, 8.72], "Si109": [1.47, 6.44, 0.34], "Si110": [4.63, 5.24, 6.79], "F111": [8.74, 8.68, 7.26]}}, "gap_in_hse06_ev": 5.61, "gap_in_r2scan_ev": 4.63, "levels": [{"charges": "0/−1", "above_valence_edge_in_hse06_ev": 1.3, "below_conduction_edge_in_hse06_ev": 4.31, "above_valence_edge_in_r2scan_ev": 0.71, "notes_on_hse06": ["Here a carrier lies mainly on the film's atoms beyond the defect's first neighbours at charge 0, in a trap that the film has anyway or that the defect made."]}], "states_in_hse06": [{"charge": "0", "unpaired_electrons": 1, "carriers": "some trapped elsewhere in the film", "lowest_of_the_charges_tried_at_fermi_levels": "below 1.30 eV", "formation_energy_in_hse06_ev": -1.93, "formation_energy_in_r2scan_ev": -2.22, "bonds_of_the_added_F": "Si at 1.61 Å", "atoms_with_most_spin": [{"atom": "N3", "spin": 0.62, "from_the_added_atom_angstrom": 3.6, "bonds": "Si at 1.75, Si at 1.77, Si at 2.03 Å"}, {"atom": "N5", "spin": 0.29, "from_the_added_atom_angstrom": 2.5, "bonds": "Si at 1.73, Si at 1.76, Si at 1.79 Å"}], "other_minima": [{"uncorrected_energy_over_this_in_hse06_ev": 0.74, "unpaired_electrons": 1}], "unpaired_electrons_tried_in_either_method": [1], "starts": {"HSE06": 2, "r²SCAN": 24}, "largest_force_ev_per_angstrom": 0.034, "relaxed_positions_of_atoms_that_moved_over_0.15_angstrom": {"N3": [0.49, 7.94, 0.62], "N4": [2.16, 10.23, 9.12], "N5": [9.99, 7.64, 12.26], "N7": [4.07, 0.45, 9.67], "N8": [4.42, 8.7, 9.18], "N19": [6.85, 0.7, 10.7], "O24": [6.73, 5.17, 0.49], "O25": [9.5, 2.24, 8.42], "O26": [8.79, 9.77, 0.15], "O41": [11.53, 8.79, 9.72], "O44": [1.02, 9.15, 7.13], "O51": [3.1, 9.42, 11.5], "O58": [8.9, 10.77, 9.15], "O63": [7.12, 9.16, 9.77], "O67": [7.54, 2.68, 0.78], "Si84": [0.65, 9.72, 8.58], "Si87": [3.83, 8.18, 10.71], "Si103": [10.94, 7.64, 10.74], "F111": [9.73, 7.2, 9.77]}}, {"charge": "−1", "unpaired_electrons": 0, "lowest_of_the_charges_tried_at_fermi_levels": "above 1.30 eV", "formation_energy_in_hse06_ev": -0.63, "formation_energy_in_r2scan_ev": -1.51, "correction_included_in_hse06_ev": 0.25, "bonds_of_the_added_F": "Si at 1.58 Å", "unpaired_electrons_tried_in_either_method": [0], "starts": {"HSE06": 1, "r²SCAN": 12}, "largest_force_ev_per_angstrom": 0.022, "relaxed_positions_of_atoms_that_moved_over_0.15_angstrom": {"O21": [3.96, 5.58, 3.88], "O29": [2.34, 2.52, 7.51], "O33": [2.17, 4.59, 9.2], "O35": [6.68, 7.1, 8.51], "O38": [3.82, 6.09, 7.96], "O42": [5.07, 6.48, 5.77], "O47": [3.56, 4.29, 6.14], "O53": [4.02, 7.54, 2.66], "O70": [6.33, 7.11, 3.76], "Si73": [7.41, 7.66, 7.16], "Si75": [4.75, 7.1, 4.22], "F111": [8.84, 8.2, 7.56]}}], "notes_on_the_results": {"warnings": ["HSE06 often shares a hole between two O in silica, as at five of our six sites of Al there, where spin resonance finds it on one."]}}